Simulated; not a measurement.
{"formula": "RbK3Zn2H8", "space_group": "P-3m1", "property": "refractive index and optical absorption", "method": {"name": "r²SCAN by independent particles, moved to HSE06's gap, without excitons, local fields, phonons or spin–orbit coupling", "program": "dft", "known_error": "In our tests on 54 crystals with direct gaps over 1.2 eV, it missed the refractive index measured below the gap by 3% on average, while Abbe numbers were about a quarter too high, and absorption near the edge was often only half the measured."}, "notes": ["The remaining notes are on the crystal's structure and ground state.", "The gap in r²SCAN is typically 20 to 30% too narrow, by our tests."], "structure": {"cell": {"a": 5.745, "c": 9.201}, "sites": [["Rb", "1a", 0, 0, 0], ["K", "1b", 0, 0, 0.5], ["K", "2d", "1/3", "2/3", 0.2657], ["Zn", "2d", "1/3", "2/3", 0.7131], ["H", "2d", "1/3", "2/3", 0.5371], ["H", "6i", 0.1773, 0.8227, 0.7689]], "relaxed_in": "r²SCAN", "starting_structure": "a calculated one from the Alexandria database"}, "values": {"refractive_index_at_long_wavelengths": 1.65, "electronic_permittivity": 2.72, "refractive_index_at_589_nm": 1.69, "refractive_index_at_589_nm_by_polarisation": {"across c": 1.68, "along c": 1.71}, "birefringence_at_long_wavelengths": 0.023, "birefringence_at_589_nm": 0.032, "abbe_number": 22, "onset_of_direct_absorption_at_1_per_μm_eV": 4.27, "onset_above_band_gap_eV": 0.01, "onset_of_direct_absorption_at_10_per_μm_eV": 5.14, "direct_absorption_at_589_nm_per_μm": 0, "efficiency_of_an_ideal_solar_cell_0.5_μm_thick_by_direct_absorption_percent": 0.0}, "ground_state": {"method": "r²SCAN", "program": "dft", "energy_above_hull_meV_per_atom": 53, "magnetic_order": "none"}, "notes_on_the_results": {"notes": ["Every transition is moved up by 0.67 eV, which makes the least direct gap 4.26 eV, as in HSE06. That is also its band gap.", "The transition across r²SCAN's least direct gap, at Γ, is allowed: its Kane energy 2|p|²/m is 1.56 eV, as a mean over polarisations (0.00 across c and 4.7 along c).", "Some polarisation reaches 1 per μm at 4.26 eV, and at 4.84 eV all of them do, a spread of 0.58 eV. By axis, it is first reached at 4.84 eV across c and 4.26 eV along c.", "Up to 11 eV, the mean ε₂, smoothed by 0.1 eV, has a peak of 5.0 at 7.0 eV.", "The onsets share the error of HSE06's gap. In our tests on crystals other than halides to which it gave 4 to 6 eV, HSE06 missed 14 measured band gaps by 0.4 eV on average, nearly always too narrow, and 28 edges of absorption by as much, either way."]}, "run_times": {"this_property": ["HSE06 single point with band energies (14 atoms, 36 k-points, bands at 3 k-points): 30 s on 16 vCPUs (Intel Xeon).", "r²SCAN single point with independent-particle optics (14 atoms, 75 k-points, 86 bands, k·p interpolation between the k-points): 45 s on 4 vCPUs (Intel Xeon).", "r²SCAN single point with independent-particle optics (14 atoms, 75 k-points, 1 k-point for the optics, 28 empty bands): 15 s on 4 vCPUs (Intel Xeon).", "Together these used 12 vCPU-minutes."]}}